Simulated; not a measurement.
{"formula": "CaNi2(AsO4)2", "space_group": "R-3", "property": "refractive index and optical absorption", "method": {"name": "r²SCAN+U by independent particles, moved to HSE06's gap, without excitons, local fields, phonons or spin–orbit coupling", "program": "dft", "known_error": "We have no test on magnets, and in our tests on 54 other crystals with direct gaps over 1.2 eV, it missed the refractive index measured below the gap by 3% on average."}, "notes": ["In a magnet one shift for all transitions is crude, and those within an ion's own shell, which colour many such crystals, are missing.", "The onsets share the error of HSE06's gap. In our tests on 44 magnetic insulators of 3d metals, HSE06 missed the measured gap, mostly an edge of absorption, by 0.7 eV on average, and was usually too wide.", "The remaining notes are on the crystal's structure and ground state.", "In our tests on oxides of divalent Mn or Ni, the gap in r²SCAN with a U was mostly too narrow, by up to 1.8 eV.", "r²SCAN+U can choose the wrong magnetic order, or give one to a crystal that really has none."], "caution": "Some of these results are doubtful; see the notes after them.", "structure": {"cell": {"a": 4.922, "c": 21.393}, "sites": [["Ca", "3a", 0, 0, 0], ["Ni", "6c", 0, 0, 0.1713], ["As", "6c", 0, 0, 0.4179], ["O", "6c", 0, 0, 0.3407], ["O", "18f", 0.0133, 0.3277, 0.1099]], "relaxed_in": "r²SCAN+U (U = 2.4 eV on Ni)", "starting_structure": "a calculated one from the Open Quantum Materials Database"}, "values": {"refractive_index_at_long_wavelengths": 1.87, "electronic_permittivity": 3.51, "refractive_index_at_589_nm": 1.9, "refractive_index_at_589_nm_by_polarisation": {"across c": 1.91, "along c": 1.9}, "birefringence_at_long_wavelengths": 0.012, "birefringence_at_589_nm": 0.014, "abbe_number": 40, "onset_of_direct_absorption_at_1_per_μm_eV": 5.38, "onset_above_band_gap_eV": 0.6, "onset_of_direct_absorption_at_10_per_μm_eV": 5.53, "direct_absorption_at_589_nm_per_μm": 0, "efficiency_of_an_ideal_solar_cell_0.5_μm_thick_by_direct_absorption_percent": 0.0}, "ground_state": {"method": "r²SCAN+U", "program": "dft", "energy_above_hull_meV_per_atom": 61, "magnetic_order": "antiferromagnetic"}, "notes_on_the_results": {"notes": ["Every transition is moved up by 1.09 eV, which makes the least direct gap 4.78 eV, as in HSE06. That is also its band gap.", "The transition across r²SCAN+U's least direct gap is weak: its Kane energy 2|p|²/m is 0.02 eV, as a mean over polarisations (0.03 across c and 0.00 along c). The first transition at that point whose mean Kane energy is 1 eV or more lies 1.00 eV higher.", "Direct absorption that is under 1 per μm, but can still matter in a thick piece, begins at the least direct gap of 4.78 eV.", "Some polarisation reaches 1 per μm at 5.30 eV, and at 5.42 eV all of them do, a spread of 0.11 eV. By axis, it is first reached at 5.36 eV across c and 5.41 eV along c.", "Up to 12 eV, the mean ε₂, smoothed by 0.1 eV, has peaks of 3.5 at 7.8 eV and 3.1 at 10.6 eV.", "The order of its spins splits polarisations that the given structure makes alike, so the spread of the onsets is unsure, and the birefringence may owe something to that order."]}, "run_times": {"this_property": ["HSE06 single point with band energies (26 atoms, 16 k-points, bands at 6 k-points, spin-polarised): 71 s on 16 vCPUs (AMD EPYC).", "r²SCAN+U single point with independent-particle optics (26 atoms, 128 k-points, 223 bands, k·p interpolation between the k-points, spin-polarised): 2.6 min on 16 vCPUs (AMD EPYC).", "r²SCAN+U single point with independent-particle optics (26 atoms, 128 k-points, 1 k-point for the optics, 72 empty bands, spin-polarised): 52 s on 16 vCPUs (AMD EPYC).", "Together these used 74 vCPU-minutes."]}}